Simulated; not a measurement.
{"property": "core-level binding energies and their shifts (XPS)", "surface": "bare α-Al₂O₃(0001)", "species": "ZnEt2 (diethylzinc), after a reaction on the surface. It is split into C2H5Zn (bonded to the surface's O) and C2H5 (bonded to the surface's Al). Within the adsorbate 1 Zn–C bond opened. Within the slab 2 Al–O bonds formed.", "structure_from": "r²SCAN+rVV10 in our DFT code relaxed it, after a search with a learned potential. That search was for the whole adsorbate and met this product on the way, so other products may lie lower, and the barrier to it wasn't calculated. In that functional it lies at -2.63 eV from the clean slab and the free adsorbate.", "series": ["Core levels of the products of the adsorption of ZnEt2 on bare oxides, changing the oxide", "Core levels of the products of the adsorption of ZnEt2 on bare Al₂O₃, changing its form and face", "Core levels of the products of the adsorption of ZnEt2 on α-Al₂O₃(0001), changing how the surface is ended"], "slab": "The slab was cut from the bulk crystal, with 4 Al–O₃–Al layers, of which the lowest is held. Its back is bare and relaxed. Here its cell has 56 Al, 84 O, Zn, 4 C and 10 H in all, on 1.37 nm², which makes 0.73 of the added species per nm².", "definition": "A binding energy is the energy that takes one electron out of that atom's core shell, with the other electrons relaxed and the nuclei held, as in the main line of an X-ray photoelectron spectrum (XPS). It counts from the clean face's vacuum level, with the substrate's own lines held where they are on the clean face, as spectra are aligned in practice. A measured spectrum counts from the sample's Fermi level, and so lies several eV lower, so it's the distances between the lines here, the substrate's included, that compare with one. A shift is this line less the other, so that a positive one is a higher binding energy. Its initial-state part is the change in the depth of the shell's Kohn–Sham level without a hole, and its final-state part is the rest, which is negative where the hole is better screened. Satellites, multiplets and vibrations are left out.", "method": "Plane-wave PAW DFT in VASP 6.6.1, in r²SCAN, HSE06 and PBEsol, all on that one structure, with a cutoff of 450 eV, real-space projectors, Gaussian smearing of 0.05 eV, the Γ point, and the Coulomb kernel cut off across the vacuum. The PAW files are Al_GW, O, Zn, C and H. Each energy is the difference of two self-consistent total energies, with and without the hole (ΔSCF). The hole is spherical and has no spin, and the rest of the core is frozen. The runs have no spin. The electron leaves the slab. Our own classical correction turns the thin slab, with a hole in every cell, into a thick solid with one hole. It treats the hole as a charge in a layered dielectric (after Komsa and Pasquarello, Phys. Rev. Lett. 110, 095505, 2013), whose permittivity is the slab's own answer to a field in r²SCAN. With a hole the bands' fillings are held, with few or no empty bands, so VASP's warnings of too few bands and of their order are expected. The energy is minimised until a step gains under 3 meV, or for at most 16 steps (twice, if those still gain over 30), in PBEsol from the ground state's orbitals, and then in each other functional from the last one's. That aims at the state which grows out of the ground state, though where the hole pulls an empty level down, electrons can drift into it. Charges are Bader's, from critic2, and count the hole's own. They're only a rough guide to a shift, since a hole makes its atom's basin swell, and the border between two atoms of one element moves easily. So a species' gain of Bader electrons overstates what the hole draws from the slab, most of all where its atom is bonded to the surface. A bond here is a distance within about 0.4 Å of the sum of two covalent radii.", "scale": "The calculation gives only differences, so each functional is made to match one measured line of each element, which no shift depends on: Zn 2p3/2 at 1021.8 eV from the Fermi level in zinc (as given by the X-Ray Data Booklet), with HSE06 made to match r²SCAN on ZnMe2 gas instead; C 1s at 290.84 eV in CH4 gas (as given by Wang and Chong, 2025); O 1s at 539.9 eV in H2O gas (as given by Ozaki et al., 2016); Al 2p3/2 at 72.7 eV from the Fermi level in aluminium (as given by Preobrajenski et al., 2021), with HSE06 made to match r²SCAN on AlCl3 gas instead. ", "known_errors": "Our lab check was on OH, water and small molecules on oxides, half of them on TiO₂. r²SCAN missed 14 measured shifts between two lines of one element in one sample by 0.30 eV on average, or 11% of their mean size (HSE06 by 0.31 eV and PBEsol by 0.29 eV), and by 1.1 at most, and had the right sign in 14 of the 14 of 0.2 eV or more. It missed 4 distances between lines of unlike elements by 0.34 eV on average, or 0.16% (HSE06 by 0.26 eV and PBEsol by 0.53 eV), and by 0.5 at most. That met our own marks. It had no case like this one, with such a species on this sort of substrate, so these values' errors may be larger. The scale of Zn and Al is set in a metallic crystal, and carries over to other materials less well. On such scales r²SCAN's binding energies of gases were off from measurements by -0.1 to +0.1 eV for Sn, -1.2 to -0.3 eV for Ti, -1.1 to -0.3 eV for Cr, +0.3 to +0.4 eV for Fe and +0.2 to +0.9 eV for Co (at most 0.3%), and no other element was tested. A distance between such a line and another element's has that error too, and shifts between like compounds should be surer. On the molecules by which we chose the PAW files, r²SCAN's shifts differed on average from those of all-electron PySCF, whose whole core relaxes, by 0.14 eV for Zn (6%; 3 molecules; 0.29 eV in the final-state part alone), 0.05 eV for C (1%; 10 molecules; 0.03 eV in the final-state part alone), 0.03 eV for O (2%; 8 molecules; 0.05 eV in the final-state part alone) and 0.15 eV for Al (6%; 6 molecules; 0.09 eV in the final-state part alone). In tests on a few insulators and semiconductors, a line moved by 0.03 eV on average and 0.16 at most with the holes twice as far apart, at the same coverage (21 holes, in PBEsol); by 0.03 eV on average and 0.10 at most with a thicker slab (9 holes, in PBEsol); by 0.01 eV on average and 0.08 at most with a finer k-mesh (15 holes, in PBEsol); by 0.03 eV on average and 0.13 at most with a cutoff of 600 eV and exact projectors (9 holes, in r²SCAN). Between our thin slabs of one compound, the distance of the substrate's own lines from each other varies by up to about 0.4 eV (0.7 in SrTiO₃). No shift of a surface species from a free molecule was checked against measurements, and such a one also has the error of the face's vacuum level. The lines are for this coverage, and include the field of the species in the other cells. In three PBEsol tests outside metals, a quarter of the coverage moved a line by 0.14 to 0.37 eV, or 14 to 27% of the species' change to the vacuum level. A line also depends on its structure: bonds 0.02 Å shorter moved one molecule's Hf 4f by 0.22 eV.", "substrate": {"about": "Its own lines are of a hole on one atom near the clean slab's middle, which is only 3 Å under its outermost atoms, moved by their initial-state shifts to the mean of that element's atoms there.", "binding_energy_eV": {"Al 2p3/2": {"r²SCAN": 78.69, "HSE06": 78.57, "PBEsol": 78.47}, "O 1s": {"r²SCAN": 535.34, "HSE06": 535.24, "PBEsol": 535.46}}, "electronic_permittivity_in_the_slab's_middle_in_r²SCAN": 3.2, "change_of_the_vacuum_level_from_the_clean_face's_in_r²SCAN_eV": 0.24}, "lines": [{"line": "Zn 2p3/2", "atom": "Zn1", "which_is": "Zn in C2H5Zn, bonded to C, and to 3 O of the surface", "atoms_like_it_with_itself": 1, "bond_lengths_ang": {"C": [1.95], "surface O": [1.97, 2.15, 2.15]}, "height_over_the_clean_face's_outermost_heavy_atom_ang": 1.3, "binding_energy_eV": {"r²SCAN": 1026.68, "HSE06": 1026.71, "PBEsol": 1026.6}, "shifts": [{"from": "free ZnEt2's Zn bonded to 2 C", "eV": {"r²SCAN": -1.73, "HSE06": -1.7, "PBEsol": -1.76}, "initial-state_part_in_r²SCAN_eV": -1.0, "final-state_part_in_r²SCAN_eV": -0.73}], "in_r²SCAN": {"bader_charge_without_and_with_the_hole_e": [1.07, 1.64], "species'_gain_of_bader_electrons_with_the_hole": 0.2, "correction_for_the_hole's_images_already_included_eV": 2.4}}, {"line": "C 1s", "atom": "C2", "which_is": "C in C2H5, bonded to 2 H and C, and to Al of the surface", "atoms_like_it_with_itself": 1, "bond_lengths_ang": {"H": [1.1, 1.1], "C": [1.54], "surface Al": [1.97]}, "height_over_the_clean_face's_outermost_heavy_atom_ang": 2.5, "binding_energy_eV": {"r²SCAN": 287.74, "HSE06": 287.79, "PBEsol": 287.9}, "shifts": [{"from": "free ZnEt2's C bonded to 2 H, C and Zn", "eV": {"r²SCAN": -1.72, "HSE06": -1.68, "PBEsol": -1.72}, "initial-state_part_in_r²SCAN_eV": -1.0, "final-state_part_in_r²SCAN_eV": -0.72}], "in_r²SCAN": {"bader_charge_without_and_with_the_hole_e": [-0.63, -1.29], "species'_gain_of_bader_electrons_with_the_hole": 0.18, "correction_for_the_hole's_images_already_included_eV": 2.54}}, {"line": "C 1s", "atom": "C3", "which_is": "C in C2H5Zn, bonded to 2 H, C and Zn", "atoms_like_it_with_itself": 1, "bond_lengths_ang": {"H": [1.09, 1.09], "C": [1.53], "Zn": [1.95]}, "height_over_the_clean_face's_outermost_heavy_atom_ang": 3.0, "binding_energy_eV": {"r²SCAN": 288.81, "HSE06": 288.79, "PBEsol": 288.97}, "shifts": [{"from": "free ZnEt2's C bonded to 2 H, C and Zn", "eV": {"r²SCAN": -0.65, "HSE06": -0.67, "PBEsol": -0.64}, "initial-state_part_in_r²SCAN_eV": 0.23, "final-state_part_in_r²SCAN_eV": -0.88}], "in_r²SCAN": {"bader_charge_without_and_with_the_hole_e": [-0.2, -1.1], "species'_gain_of_bader_electrons_with_the_hole": 0.17, "correction_for_the_hole's_images_already_included_eV": 2.57}}, {"line": "C 1s", "atom": "C4", "which_is": "C in C2H5Zn, bonded to 3 H and C", "atoms_like_it_with_itself": 1, "bond_lengths_ang": {"H": [1.09, 1.11, 1.11], "C": [1.53]}, "height_over_the_clean_face's_outermost_heavy_atom_ang": 2.6, "binding_energy_eV": {"r²SCAN": 290.57, "HSE06": 290.58, "PBEsol": 290.58}, "shifts": [{"from": "free ZnEt2's C bonded to 3 H and C", "eV": {"r²SCAN": 0.2, "HSE06": 0.21, "PBEsol": 0.17}, "initial-state_part_in_r²SCAN_eV": 1.35, "final-state_part_in_r²SCAN_eV": -1.15}], "in_r²SCAN": {"bader_charge_without_and_with_the_hole_e": [-0.14, -1.16], "species'_gain_of_bader_electrons_with_the_hole": 0.15, "correction_for_the_hole's_images_already_included_eV": 2.52}}, {"line": "C 1s", "atom": "C5", "which_is": "C in C2H5, bonded to 3 H and C", "atoms_like_it_with_itself": 1, "bond_lengths_ang": {"H": [1.09, 1.1, 1.1], "C": [1.54]}, "height_over_the_clean_face's_outermost_heavy_atom_ang": 3.0, "binding_energy_eV": {"r²SCAN": 288.95, "HSE06": 288.95, "PBEsol": 288.99}, "shifts": [{"from": "free ZnEt2's C bonded to 3 H and C", "eV": {"r²SCAN": -1.42, "HSE06": -1.42, "PBEsol": -1.42}, "initial-state_part_in_r²SCAN_eV": -0.53, "final-state_part_in_r²SCAN_eV": -0.89}], "in_r²SCAN": {"bader_charge_without_and_with_the_hole_e": [0.01, -1.09], "species'_gain_of_bader_electrons_with_the_hole": 0.11, "correction_for_the_hole's_images_already_included_eV": 2.61}}, {"line": "O 1s", "atom": "O6", "which_is": "surface O bonded to 3 Al, and to Zn of the species", "atoms_like_it_with_itself": 3, "bond_lengths_ang": {"Al": [1.73, 1.82, 1.97], "species Zn": [2.15]}, "height_over_the_clean_face's_outermost_heavy_atom_ang": -0.2, "binding_energy_eV": {"r²SCAN": 535.7, "HSE06": 535.62, "PBEsol": 535.82}, "shifts": [{"from": "the substrate's own line", "eV": {"r²SCAN": 0.36, "HSE06": 0.39, "PBEsol": 0.36}, "initial-state_part_in_r²SCAN_eV": 0.17, "final-state_part_in_r²SCAN_eV": 0.19}], "in_r²SCAN": {"bader_charge_without_and_with_the_hole_e": [-1.63, -0.94], "range_of_the_like_atoms'_initial-state_shifts_from_this_one_eV": [-0.34, 0.25], "correction_for_the_hole's_images_already_included_eV": 2.23}}, {"line": "Al 2p3/2", "atom": "Al7", "which_is": "surface Al bonded to 3 O, and to C of the species", "atoms_like_it_with_itself": 1, "bond_lengths_ang": {"O": [1.74, 1.76, 1.83], "species C": [1.97]}, "height_over_the_clean_face's_outermost_heavy_atom_ang": 0.5, "binding_energy_eV": {"r²SCAN": 77.26, "HSE06": 77.19, "PBEsol": 77.21}, "shifts": [{"from": "the substrate's own line", "eV": {"r²SCAN": -1.43, "HSE06": -1.38, "PBEsol": -1.26}, "initial-state_part_in_r²SCAN_eV": -1.64, "final-state_part_in_r²SCAN_eV": 0.21}], "in_r²SCAN": {"bader_charge_without_and_with_the_hole_e": [2.43, 2.79], "correction_for_the_hole's_images_already_included_eV": 2.32}}, {"line": "O 1s", "atom": "O8", "which_is": "surface O bonded to 5 Al", "atoms_like_it_with_itself": 1, "bond_lengths_ang": {"Al": [1.88, 1.96, 2.0, 2.13, 2.15]}, "height_over_the_clean_face's_outermost_heavy_atom_ang": -2.2, "binding_energy_eV": {"r²SCAN": 535.71, "HSE06": 535.61, "PBEsol": 535.83}, "shifts": [{"from": "the substrate's own line", "eV": {"r²SCAN": 0.37, "HSE06": 0.37, "PBEsol": 0.37}, "initial-state_part_in_r²SCAN_eV": 0.46, "final-state_part_in_r²SCAN_eV": -0.09}], "in_r²SCAN": {"bader_charge_without_and_with_the_hole_e": [-1.7, -0.99], "correction_for_the_hole's_images_already_included_eV": 2.1}}, {"line": "Al 2p3/2", "atom": "Al9", "which_is": "surface Al bonded to 5 O", "atoms_like_it_with_itself": 1, "bond_lengths_ang": {"O": [1.72, 1.73, 1.77, 2.15, 2.21]}, "height_over_the_clean_face's_outermost_heavy_atom_ang": -0.6, "binding_energy_eV": {"r²SCAN": 78.57, "HSE06": 78.5, "PBEsol": 78.39}, "shifts": [{"from": "the substrate's own line", "eV": {"r²SCAN": -0.12, "HSE06": -0.08, "PBEsol": -0.09}, "initial-state_part_in_r²SCAN_eV": -0.31, "final-state_part_in_r²SCAN_eV": 0.19}], "in_r²SCAN": {"bader_charge_without_and_with_the_hole_e": [2.48, 2.9], "correction_for_the_hole's_images_already_included_eV": 2.17}}], "agreement_of_the_functionals": {"shifts_whose_sign_they_agree_on": 8, "shifts_whose_sign_they_disagree_on": 0, "other_shifts_within_0.1_eV_of_zero_in_one_or_more": 1, "their_mean_span": "0.05 eV, or 5% of the shifts' mean size"}, "clean_face's_top_atoms'_binding_energies_in_r²SCAN_eV": ["Al bonded to 3 O, 0.0 Å deep: 79.04", "O bonded to 3 Al, 0.1 Å deep: 535.48", "Al bonded to 6 O, 1.0 Å deep: 78.19", "Al bonded to 6 O, 1.3 Å deep: 78.65"], "structure": {"about": "In Å, with z along the outward normal. The atoms with lines are numbered, and the rest of the species and the slab's nearest atoms follow.", "cell_ang": [[12.576, 0.0, 0.0], [-6.288, 10.891, 0.0], [0.0, 0.0, 21.0]], "atoms": ["Zn1 0.00 0.00 0.00", "C2 -1.70 2.30 1.17", "C3 1.06 -0.01 1.63", "C4 2.52 0.29 1.28", "C5 -0.60 3.23 1.69", "O6 1.49 -0.37 -1.51", "Al7 -1.76 2.26 -0.80", "O8 -2.21 -1.88 -3.49", "Al9 -0.85 -2.50 -1.95", "H 3.20 0.35 2.14", "H 2.97 -0.51 0.67", "H 2.63 1.31 0.83", "H 0.70 0.73 2.35", "H 1.01 -0.99 2.11", "H -0.72 4.24 1.27", "H -0.59 3.33 2.78", "H 0.40 2.90 1.39", "H -1.63 1.32 1.67", "H -2.68 2.68 1.47", "O -2.12 -3.54 -1.47", "O 0.74 -3.02 -1.51", "Al 2.82 0.65 -1.09", "O -1.98 3.83 -1.52", "O -2.97 1.19 -1.50", "O -1.05 -0.81 -1.46", "Al 1.90 -1.94 -2.33", "O -0.20 1.58 -1.45", "Al -0.81 -2.46 -4.60", "Al -3.52 -3.00 -2.56", "Al 0.07 0.19 -2.75", "Al -2.61 -0.33 -2.30", "Al -2.61 -0.34 -4.92", "O -0.60 -4.00 -3.55", "O 0.43 -1.47 -3.59", "O 2.48 2.27 -1.48", "O -1.50 0.57 -3.66", "O -3.72 -1.47 -1.46", "O 4.36 0.07 -1.48", "O -3.98 0.07 -3.62", "O 2.98 -0.97 -3.62", "O -1.11 -1.01 -5.81", "O 1.26 1.28 -3.64", "Al -1.74 -5.08 -2.28"]}, "run_times": ["the ground state of a slab in VASP, in PBEsol and then r²SCAN and then HSE06, with its answer to a field (155 atoms): 1,597 s on 16 vCPUs (AMD EPYC).", "a core hole of a slab in VASP, in PBEsol and then r²SCAN and then HSE06, 9 runs (155 atoms): 646 to 1,430 s each on 16 vCPUs (AMD EPYC, Intel Xeon)."]}